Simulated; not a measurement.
{"material": "ErBi on α-Ga₂O₃(0001)", "family": "contacts to zinc oxide and gallium oxide", "design": {"semiconductor": "alpha-Ga2O3", "face": "(0001)", "contact": "ErBi"}, "name": "ErBi on α-Ga₂O₃(0001)", "semiconductor": "alpha-Ga2O3", "semiconductor_face": "(0001)", "contact": "ErBi", "contact_structure": "relaxed from COD 1539423", "contact_space_group": "Fm-3m", "spin": "none, so any magnetic order is left out", "terminating_element": null, "segregated_element": null, "method": "Periodic cells of alternating semiconductor and contact, each with two interfaces and its own orientation of the contact, which takes the strain. The learned potential PET-MAD chose each cell's endings and arrangement. Our DFT code then relaxed all but the semiconductor's middle in r²SCAN (PAW, 480 eV). That build's own runs of the bulk crystals set its energies and levels against tables of the crystals' lattices, energies of formation and HSE06 band edges. A barrier joins r²SCAN's Fermi level to the bulk's HSE06 band edges through the electrostatic potential in that middle, with spin–orbit coupling in the valence edge. It and the interface energy are means of the cell's two interfaces. The interface energy is against the bulk semiconductor and the strained contact, whose strain energy is the learned potential's, at the chemical potentials given, which are in the middle of any range that is left free, and against the pure element for any added atoms. That with no reservoir has each cell at the potentials that favour it least, of those that the two crystals allow. A relaxation has settled once its forces are under 0.12 eV/Å and the next step promises under 0.03 eV, or once they are under 0.35 eV/Å and two steps have gained under 0.03 eV.", "check_against_measurements": {"summary": "This method failed its comparison with measurements on such contacts. Against published electron barriers of 28 contacts on ZnO and β-Ga₂O₃, it was 0.57 eV off (root mean square), and 0.28 eV too low on average. The difference between two contacts was 0.75 eV off, which is worse than the 0.25 eV of predicting none, as it makes barriers vary with the metal far more than measured ones do. Compounds and interface energies are unchecked. That comparison came before the search was made to favour stoichiometric faces, and a rerun of most of its cases was still worse than predicting none. The calculated gaps of ZnO and β-Ga₂O₃ are only 2.50 and 4.19 eV, against a measured 3.35 (as quoted in Allen's thesis, University of Canterbury, 2008) and 4.88 (as quoted by Mock et al., Physical Review B 96, 245205, 2017), so hole barriers are probably too low. So these values are this method's, and aren't known to be a real contact's.", "properties": {}}, "notes": ["the 4f electrons of Er are held in the core, as for a trivalent atom", "every interface is clean and at 0 K; the search lets the outer 3 to 4 Å of each crystal mix, which for a reactive metal can take up most or all of the contact, as that may be only 11 Å thick", "the search is short and can miss the lowest arrangement, and the barriers have no image lowering or band bending", "the k-mesh is shifted to leave out the zone's centre, so states at a band's very edge aren't sampled; a negative barrier means that the Fermi level lies in the band, and its size is rough", "VASP supplied the band edges' small steps from the k-mesh to the true extrema, and the spin–orbit shift", "the learned potential was given Y in place of Er", "in choosing the cells, any more or less O than a stoichiometric face has was priced at whichever end of the semiconductor's range of chemical potentials favours it least"], "caution": "Some of these results are doubtful; see the notes after them.", "electron_barrier_eV": 0.13, "hole_barrier_eV": 4.5, "hse06_band_gap_eV": 4.62, "interface_energy_J_per_m2": -3.15, "interface_energy_with_no_reservoir_J_per_m2": -0.45, "values_are": "means over the cells", "cells_without_a_result": 0, "barrier_standard_error_eV": 0.27, "barrier_standard_error_is": "from the 0.27 eV by which such a contact's cells usually scatter", "chemical_potentials_against_the_elements_eV": {"Ga": -2.59, "O": -1.72, "Er": -1.04, "Bi": -1.04}, "cells": [{"contact_face": "(111)", "contact_strains_percent": [-2.4, -2.4], "area_angstrom2": 64.5, "formula": "Bi12Er18Ga60O99", "electron_barrier_eV": 0.13, "hole_barrier_eV": 4.5, "interface_energy_J_per_m2": -3.15, "k_mesh": [4, 4, 1], "largest_force_eV_per_angstrom": 0.105, "relaxation_settled": true, "thickest_mixed_layer_angstrom": 0.0, "contact_atoms": 30, "contact_atoms_over_3.6_angstrom_from_the_semiconductors": 15, "structure_from_the_learned_potential": {"lattice_angstrom": [[0.0, 8.633, 0.0], [-7.476, -4.317, 0.0], [-1.224, 2.166, 37.291]], "species": ["Bi", "Bi", "Bi", "Bi", "Er", "Er", "Er", "Er", "Er", "O", "O", "O", "O", "O", "O", "O", "O", "O", "Ga", "Ga", "Ga", "Ga", "Ga", "Ga", "O", "O", "O", "O", "O", "O", "O", "O", "O", "Ga", "Ga", "Ga", "Ga", "Ga", "Ga", "O", "O", "O", "O", "O", "O", "O", "O", "O", "Ga", "Ga", "Ga", "Ga", "Ga", "Ga", "O", "O", "O", "O", "O", "O", "O", "O", "O", "Ga", "Ga", "Ga", "Ga", "Ga", "Ga", "O", "O", "O", "O", "O", "O", "O", "O", "O", "Ga", "Ga", "Ga", "Ga", "Ga", "Ga", "O", "O", "O", "O", "O", "O", "O", "O", "O", "Ga", "Ga", "Ga", "Ga", "Ga", "Ga", "O", "O", "O", "O", "O", "O", "O", "O", "O", "Ga", "Ga", "Ga", "Ga", "Ga", "Ga", "O", "O", "O", "O", "O", "O", "O", "O", "O", "Ga", "Ga", "Ga", "Ga", "Ga", "Ga", "O", "O", "O", "O", "O", "O", "O", "O", "O", "Ga", "Ga", "Ga", "Ga", "Ga", "Ga", "O", "O", "O", "O", "O", "O", "O", "O", "O", "Ga", "Ga", "Ga", "Ga", "Ga", "Ga", "O", "O", "O", "O", "O", "O", "O", "O", "O", "Er", "Er", "Er", "Er", "Er", "Bi", "Bi", "Bi", "Bi", "Er", "Er", "Er", "Er", "Bi", "Bi", "Bi", "Bi", "Er", "Er", "Er", "Er"], "cartesian_positions_angstrom": [[-4.99, -0.002, -15.203], [-5.036, 4.434, -14.755], [-1.345, 2.064, -14.717], [-1.127, 6.444, -14.75], [-3.09, -0.586, -12.837], [-5.42, 1.933, -12.838], [-6.438, -1.346, -12.832], [0.003, -0.003, -12.347], [-2.493, 4.319, -12.294], [-3.732, 1.362, -11.836], [-6.789, 0.402, -11.835], [-4.428, -1.772, -11.842], [-4.301, 4.095, -11.174], [-1.395, 2.861, -11.172], [-1.776, 5.995, -11.173], [-1.737, -0.1, -11.177], [-6.694, -2.763, -11.175], [-6.518, 2.859, -11.177], [-4.942, 5.74, -10.39], [-2.499, 1.483, -10.389], [-0.033, 5.727, -10.388], [-2.365, 7.193, -9.753], [-5.044, 2.987, -9.753], [-0.064, 2.77, -9.753], [-5.91, 1.423, -9.103], [-5.751, -1.515, -9.105], [-3.288, 0.092, -9.102], [-3.274, 2.729, -9.033], [-0.725, 4.432, -9.032], [-3.474, 5.789, -9.034], [-0.691, 7.058, -8.926], [-5.766, 4.504, -8.926], [-1.016, 1.387, -8.926], [-4.984, 0.0, -8.195], [-2.492, 4.317, -8.163], [-7.476, 4.317, -8.066], [-2.494, 1.434, -7.528], [-7.471, 1.44, -7.527], [-4.988, -2.873, -7.528], [-4.223, -1.305, -6.784], [-4.234, 1.31, -6.782], [-6.494, -0.006, -6.783], [-1.729, 3.018, -6.777], [-3.997, 4.306, -6.776], [-1.748, 5.626, -6.776], [-1.526, -0.012, -6.732], [-6.701, 3.0, -6.733], [-6.723, -2.988, -6.733], [-0.001, 2.889, -5.892], [-2.501, -1.445, -5.892], [-4.973, 2.873, -5.892], [-4.984, -0.0, -5.316], [-7.476, -4.317, -5.264], [-2.492, 4.316, -5.312], [-3.25, -0.127, -4.513], [-0.764, 1.573, -4.505], [-3.466, 2.872, -4.52], [-5.732, 4.191, -4.505], [-3.256, 5.884, -4.52], [-5.96, -1.438, -4.512], [-0.752, 4.194, -4.52], [-5.742, 1.564, -4.512], [-0.98, 7.185, -4.504], [-2.492, 1.439, -3.657], [-4.984, -2.878, -3.657], [0.0, 5.755, -3.657], [0.0, 2.878, -3.064], [-2.492, -1.439, -3.064], [-4.984, 2.878, -3.064], [-6.72, 0.128, -2.24], [-1.736, 2.75, -2.24], [-6.498, -2.878, -2.24], [-1.736, 0.128, -2.24], [-4.228, -1.567, -2.24], [-1.513, 5.755, -2.24], [-4.228, 4.445, -2.24], [-6.72, 2.75, -2.24], [-4.005, 1.439, -2.24], [-4.984, 0.0, -1.417], [-7.476, -4.316, -1.417], [-2.492, 4.316, -1.417], [-2.492, 1.439, -0.823], [-4.984, 5.755, -0.823], [-7.476, 1.439, -0.823], [-0.757, 1.311, 0.0], [-5.741, -1.311, 0.0], [-0.979, 4.316, 0.0], [-3.249, 5.627, 0.0], [-0.757, 7.322, 0.0], [-3.471, 0.0, 0.0], [-5.741, 1.311, 0.0], [-3.249, 3.006, 0.0], [-5.963, 4.316, 0.0], [0.0, 2.878, 0.823], [-2.492, -1.439, 0.823], [-4.984, 2.878, 0.823], [-4.984, 0.0, 1.417], [-7.476, -4.316, 1.417], [-2.492, 4.316, 1.417], [-4.228, 1.567, 2.24], [-6.72, -0.128, 2.24], [-4.005, -1.439, 2.24], [-6.72, -2.75, 2.24], [-1.736, -0.128, 2.24], [-6.498, 2.878, 2.24], [-1.736, 5.884, 2.24], [-4.228, 4.188, 2.24], [-1.513, 2.878, 2.24], [-2.492, 1.439, 3.064], [-4.984, -2.878, 3.064], [0.0, 5.755, 3.064], [0.0, 2.878, 3.657], [-2.492, -1.439, 3.657], [-4.984, 2.878, 3.657], [-5.747, -1.567, 4.519], [-3.245, 0.123, 4.519], [-5.959, 1.445, 4.519], [-0.756, 7.069, 4.511], [-5.743, 4.444, 4.511], [-0.976, 1.438, 4.511], [-3.255, 2.743, 4.503], [-0.748, 4.442, 4.504], [-3.472, 5.764, 4.503], [-4.984, 0.0, 5.312], [-7.476, -4.316, 5.315], [-2.492, 4.316, 5.264], [-2.493, 1.427, 5.892], [-4.994, -2.87, 5.892], [0.012, 5.761, 5.892], [-1.738, 2.988, 6.73], [-4.019, 4.329, 6.73], [-1.717, 5.635, 6.731], [-6.49, 0.009, 6.774], [-4.238, -1.309, 6.774], [-1.508, 0.003, 6.779], [-6.717, -3.011, 6.781], [-4.222, 1.301, 6.775], [-6.724, 3.008, 6.78], [-7.481, -1.443, 7.529], [-2.486, -1.44, 7.529], [-4.984, 2.884, 7.529], [-2.491, 4.318, 8.065], [-4.984, 0.001, 8.161], [-7.475, 4.316, 8.192], [-0.786, 4.124, 8.927], [-3.51, 2.936, 8.928], [-3.177, 5.892, 8.927], [-3.211, -0.106, 9.022], [-5.962, -1.48, 9.024], [-5.775, 1.588, 9.025], [-0.767, 1.512, 9.103], [-0.923, 7.211, 9.105], [-5.78, 4.227, 9.105], [-2.56, 1.552, 9.759], [-0.063, 5.637, 9.76], [-4.849, 5.762, 9.76], [-7.416, -1.453, 10.388], [-2.511, -1.381, 10.388], [-5.019, 2.834, 10.387], [-6.792, 0.192, 11.156], [-4.251, -1.653, 11.153], [-1.693, 2.733, 11.179], [-3.912, 1.467, 11.158], [-1.526, 5.797, 11.182], [-4.256, 4.418, 11.181], [-1.804, -0.357, 11.841], [-6.878, -2.567, 11.849], [-6.259, 2.92, 11.842], [-4.989, 0.006, 12.294], [-2.489, 4.313, 12.297], [-1.414, 1.368, 12.876], [-0.478, 6.721, 12.876], [-5.584, 4.85, 12.874], [-3.648, -2.089, 14.688], [-3.826, 2.211, 14.732], [0.021, 4.232, 14.738], [0.008, 0.001, 15.21], [-2.609, 0.008, 16.731], [-6.111, -2.082, 16.729], [-2.495, 4.356, 16.624], [-6.189, 2.068, 16.782], [-1.23, 2.183, 18.496], [-4.975, -0.026, 18.733], [-1.284, 6.491, 18.629], [-4.935, 4.332, 18.63], [-3.716, -2.183, 20.676], [-0.012, 0.1, 20.449], [-3.607, 2.16, 20.482], [-0.098, 4.26, 20.484]]}, "structure_relaxed_in_r2scan": {"lattice_angstrom": [[0.0, 8.633, 0.0], [-7.476, -4.317, 0.0], [-1.241, 2.169, 36.893]], "species": ["Bi", "Bi", "Bi", "Bi", "Er", "Er", "Er", "Er", "Er", "O", "O", "O", "O", "O", "O", "O", "O", "O", "Ga", "Ga", "Ga", "Ga", "Ga", "Ga", "O", "O", "O", "O", "O", "O", "O", "O", "O", "Ga", "Ga", "Ga", "Ga", "Ga", "Ga", "O", "O", "O", "O", "O", "O", "O", "O", "O", "Ga", "Ga", "Ga", "Ga", "Ga", "Ga", "O", "O", "O", "O", "O", "O", "O", "O", "O", "Ga", "Ga", "Ga", "Ga", "Ga", "Ga", "O", "O", "O", "O", "O", "O", "O", "O", "O", "Ga", "Ga", "Ga", "Ga", "Ga", "Ga", "O", "O", "O", "O", "O", "O", "O", "O", "O", "Ga", "Ga", "Ga", "Ga", "Ga", "Ga", "O", "O", "O", "O", "O", "O", "O", "O", "O", "Ga", "Ga", "Ga", "Ga", "Ga", "Ga", "O", "O", "O", "O", "O", "O", "O", "O", "O", "Ga", "Ga", "Ga", "Ga", "Ga", "Ga", "O", "O", "O", "O", "O", "O", "O", "O", "O", "Ga", "Ga", "Ga", "Ga", "Ga", "Ga", "O", "O", "O", "O", "O", "O", "O", "O", "O", "Ga", "Ga", "Ga", "Ga", "Ga", "Ga", "O", "O", "O", "O", "O", "O", "O", "O", "O", "Er", "Er", "Er", "Er", "Er", "Bi", "Bi", "Bi", "Bi", "Er", "Er", "Er", "Er", "Bi", "Bi", "Bi", "Bi", "Er", "Er", "Er", "Er"], "cartesian_positions_angstrom": [[-4.983, 0.003, -15.16], [-5.039, 4.427, -14.602], [-1.321, 2.058, -14.564], [-1.12, 6.46, -14.577], [-3.106, -0.477, -12.842], [-5.514, 1.868, -12.844], [-6.34, -1.396, -12.836], [-0.004, -0.009, -12.359], [-2.497, 4.322, -12.292], [-3.817, 1.405, -11.774], [-6.773, 0.31, -11.77], [-4.356, -1.713, -11.772], [-4.256, 4.143, -11.094], [-1.459, 2.882, -11.097], [-1.761, 5.929, -11.093], [-1.753, -0.1, -11.167], [-6.691, -2.756, -11.167], [-6.513, 2.849, -11.165], [-4.927, 5.764, -10.393], [-2.53, 1.488, -10.397], [-0.02, 5.697, -10.394], [-2.357, 7.192, -9.79], [-5.05, 2.995, -9.791], [-0.07, 2.761, -9.792], [-5.914, 1.436, -9.057], [-5.764, -1.524, -9.06], [-3.276, 0.088, -9.059], [-3.296, 2.718, -8.972], [-0.705, 4.419, -8.971], [-3.475, 5.813, -8.971], [-0.707, 7.064, -8.89], [-5.764, 4.489, -8.889], [-1.006, 1.397, -8.891], [-4.984, -0.001, -8.206], [-2.492, 4.317, -8.192], [-7.477, 4.317, -8.076], [-2.496, 1.436, -7.547], [-7.472, 1.437, -7.546], [-4.985, -2.874, -7.545], [-4.234, -1.306, -6.745], [-4.228, 1.302, -6.744], [-6.49, 0.003, -6.744], [-1.738, 3.014, -6.74], [-3.997, 4.314, -6.739], [-1.741, 5.621, -6.739], [-1.528, -0.001, -6.696], [-6.711, 2.994, -6.696], [-6.713, -2.992, -6.696], [-0.003, 2.89, -5.902], [-2.501, -1.447, -5.902], [-4.972, 2.874, -5.902], [-4.984, -0.0, -5.327], [-7.476, -4.317, -5.279], [-2.492, 4.316, -5.331], [-3.253, -0.13, -4.483], [-0.758, 1.571, -4.474], [-3.468, 2.877, -4.49], [-5.737, 4.188, -4.474], [-3.25, 5.882, -4.49], [-5.962, -1.434, -4.483], [-0.757, 4.191, -4.49], [-5.737, 1.564, -4.483], [-0.981, 7.191, -4.474], [-2.492, 1.439, -3.657], [-4.984, -2.878, -3.657], [0.0, 5.755, -3.657], [0.0, 2.878, -3.064], [-2.492, -1.439, -3.064], [-4.984, 2.878, -3.064], [-6.72, 0.128, -2.24], [-1.736, 2.75, -2.24], [-6.498, -2.878, -2.24], [-1.736, 0.128, -2.24], [-4.228, -1.567, -2.24], [-1.513, 5.755, -2.24], [-4.228, 4.445, -2.24], [-6.72, 2.75, -2.24], [-4.005, 1.439, -2.24], [-4.984, 0.0, -1.417], [-7.476, -4.316, -1.417], [-2.492, 4.316, -1.417], [-2.492, 1.439, -0.823], [-4.984, 5.755, -0.823], [-7.476, 1.439, -0.823], [-0.757, 1.311, 0.0], [-5.741, -1.311, 0.0], [-0.979, 4.316, 0.0], [-3.249, 5.627, 0.0], [-0.757, 7.322, 0.0], [-3.471, 0.0, 0.0], [-5.741, 1.311, 0.0], [-3.249, 3.006, 0.0], [-5.963, 4.316, 0.0], [0.0, 2.878, 0.823], [-2.492, -1.439, 0.823], [-4.984, 2.878, 0.823], [-4.984, 0.0, 1.417], [-7.476, -4.316, 1.417], [-2.492, 4.316, 1.417], [-4.228, 1.567, 2.24], [-6.72, -0.128, 2.24], [-4.005, -1.439, 2.24], [-6.72, -2.75, 2.24], [-1.736, -0.128, 2.24], [-6.498, 2.878, 2.24], [-1.736, 5.884, 2.24], [-4.228, 4.188, 2.24], [-1.513, 2.878, 2.24], [-2.492, 1.439, 3.064], [-4.984, -2.878, 3.064], [0.0, 5.755, 3.064], [0.0, 2.878, 3.657], [-2.492, -1.439, 3.657], [-4.984, 2.878, 3.657], [-5.742, -1.565, 4.491], [-3.25, 0.126, 4.492], [-5.96, 1.439, 4.492], [-0.752, 7.07, 4.484], [-5.746, 4.447, 4.484], [-0.978, 1.434, 4.484], [-3.25, 2.746, 4.475], [-0.752, 4.445, 4.475], [-3.473, 5.759, 4.475], [-4.984, 0.0, 5.336], [-7.476, -4.316, 5.332], [-2.492, 4.317, 5.282], [-2.494, 1.426, 5.906], [-4.994, -2.868, 5.906], [0.013, 5.759, 5.906], [-1.729, 2.992, 6.699], [-4.02, 4.318, 6.698], [-1.725, 5.639, 6.699], [-6.49, 0.001, 6.745], [-4.232, -1.304, 6.745], [-1.505, -0.005, 6.75], [-6.726, -3.01, 6.75], [-4.229, 1.303, 6.745], [-6.718, 3.015, 6.75], [-7.478, -1.443, 7.555], [-2.486, -1.439, 7.555], [-4.985, 2.882, 7.553], [-2.491, 4.316, 8.08], [-4.983, -0.0, 8.199], [-7.475, 4.316, 8.213], [-0.783, 4.141, 8.9], [-3.496, 2.922, 8.898], [-3.194, 5.884, 8.897], [-3.194, -0.097, 8.976], [-5.963, -1.5, 8.978], [-5.793, 1.597, 8.976], [-0.776, 1.523, 9.07], [-0.928, 7.196, 9.071], [-5.765, 4.231, 9.068], [-2.564, 1.558, 9.806], [-0.066, 5.629, 9.806], [-4.839, 5.762, 9.806], [-7.4, -1.473, 10.41], [-2.498, -1.359, 10.409], [-5.045, 2.832, 10.402], [-6.75, 0.158, 11.105], [-4.238, -1.598, 11.096], [-1.688, 2.727, 11.188], [-3.967, 1.448, 11.098], [-1.526, 5.794, 11.184], [-4.255, 4.417, 11.182], [-1.782, -0.285, 11.791], [-6.82, -2.624, 11.794], [-6.338, 2.909, 11.78], [-4.984, 0.004, 12.309], [-2.49, 4.305, 12.326], [-1.324, 1.399, 12.891], [-0.544, 6.763, 12.879], [-5.588, 4.758, 12.881], [-3.641, -2.09, 14.557], [-3.835, 2.235, 14.585], [0.006, 4.227, 14.616], [0.006, -0.012, 15.186], [-2.625, 0.011, 16.614], [-6.111, -2.069, 16.6], [-2.51, 4.37, 16.488], [-6.174, 2.059, 16.684], [-1.234, 2.189, 18.31], [-4.977, -0.035, 18.564], [-1.304, 6.497, 18.452], [-4.935, 4.34, 18.48], [-3.717, -2.191, 20.484], [-0.05, 0.122, 20.211], [-3.596, 2.166, 20.24], [-0.114, 4.246, 20.248]]}}], "notes_on_the_results": {"notes": ["in cell 1 the two interfaces together hold much more O than the semiconductor's formula gives, as the search could add and remove atoms; a real contact with less O to draw on could have another barrier", "at electron barriers under 0.27 eV the Fermi level is inside r²SCAN's own conduction band, whose electrons may hold the barrier up", "a negative interface energy may mean that the two crystals gain by reacting, or may come from where a free chemical potential was put in its range. The barrier is that of the arrangements found, and another search could give a different one", "the search could add or remove atoms at the chemical potentials given, as if from a reservoir, and the interface energy includes what that gained; had the two crystals been their only source, with pure elements left over, the same cells would give −0.45 J/m², or less if those elements reacted in turn", "the bulk lattices, and any relaxation that isn't's, with its printed forces, are from older builds, which hold a lanthanide's 4f shell in the core by other PAW files: pslibrary's, with an added f projector"]}, "run_times": ["structure search with the learned potential PET-MAD (189 atoms): 778 s on 16 vCPUs (AMD EPYC).", "r²SCAN relaxation in our DFT code (189 atoms): 291 s on 16 vCPUs (Intel Xeon).", "r²SCAN single point of a contact's cell in our DFT code (189 atoms): 106 s on 32 vCPUs (AMD EPYC).", "r²SCAN single point of the bulk semiconductor in our DFT code (10 atoms): 3 s on 16 vCPUs (AMD EPYC).", "r²SCAN single points of the bulk references in our DFT code, 6 runs (2 to 10 atoms): 3 to 8 s each on 8 vCPUs (AMD EPYC, Intel Xeon)."]}